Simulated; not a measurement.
{"formula": "Sr2Sn", "space_group": "Pnma", "property": "point defect", "of": {"defect": "interstitial H"}, "method": {"name": "HSE06 supercell at one k-point, with the atoms held where r²SCAN left them after a search in PBEsol, and corrected for its size", "program": "VASP 6.6.1, with our DFT code for the band gap and the permittivities, our DFT code for the step to the valence-band top, and pydefect 0.10.1 for the correction", "known_error": "Hydrogen's levels were 0.09 eV from measured ones on average in eight semiconductors. Any check of this hybrid's levels against measurement, here or in the notes, used r²SCAN's step from the supercell's highest filled level to the valence-band top. None was repeated with the hybrid's own step, which is used here. That step is calculated in our DFT code, and is taken to be the same in VASP."}, "notes": ["Only its likeliest places were calculated, so a lower one may have been missed. Only the nearest neighbours are listed, so longer bonds may be left out."], "caution": "Some of these results are doubtful; see the notes after them.", "structure": {"cell": {"a": 8.462, "b": 5.377, "c": 10.102}, "sites": [["Sr", "4c", 0.0205, 0.25, 0.1793], ["Sr", "4c", 0.1544, 0.25, 0.5745], ["Sn", "4c", 0.2518, 0.25, 0.8941]], "relaxed_in": "r²SCAN", "starting_structure": "a measured one from the Crystallography Open Database"}, "values": {"host_band_gap_eV": 0.59, "stable_charges": [1, -1], "further_charges_may_be_stable": true, "transition_levels": [{"charges": "+1/-1", "above_valence_band_eV": 0.04, "below_conduction_band_eV": 0.55}]}, "ground_state": {"method": "r²SCAN", "program": "our DFT code", "energy_above_hull_meV_per_atom": 0, "magnetic_order": "none"}, "notes_on_the_results": {"notes": ["Charges from +1 to −1 were calculated, in a supercell of 48 atoms whose images lie 13.2 Å apart. There, at one mean-value k-point, away from Γ, VASP relaxed eleven defect structures with PBEsol, and then, with r²SCAN, the best at each charge that the defect held. A relaxation stops, often at its first step in the second functional, once it is predicted to gain under 4 meV more in the first or 8 meV in the second, and that gain is counted. One that runs out of steps may have up to 50 meV left. The size correction (after Kumagai and Oba) uses a static permittivity of 21 to 25 by axis, from our DFT code's perturbation theory with r²SCAN. That functional gives this crystal a direct gap of only 0.52 eV, so the permittivity is a rough one, from a coarse k-mesh that avoids the points of high symmetry.", "VASP then ran HSE06 on three of the defect's structures and on the perfect cell, with the atoms held. Those are the states that were stable in r²SCAN or might become so, and the hybrid hasn't tested any other charge. The valence-band top is the perfect cell's highest level, moved by HSE06's own step from its k-point to the true top, and the gap of 0.6 eV is HSE06's by our DFT code. These values leave out spin–orbit coupling, which narrows the ground state's gap by 0.02 eV. The step from the perfect cell's highest filled level to the valence-band top is 0.13 eV, by two HSE06 runs in our DFT code on r²SCAN's structures: the perfect supercell at its one k-point, and the crystal's own cell on a k-mesh. Having only one k-point shifts that level, usually downwards through the exact exchange, and counting the step from it cancels that error.", "As the Fermi level rises through the gap, the defect's charge goes from +1 to −1. (+1/−1) lies 0.04 eV above the valence-band top and 0.55 eV below the conduction-band bottom. It takes more than one electron at once, but there the charge 0 lies 0.03 eV higher by a hydrogen-like estimate, so near that a negative U isn't shown.", "Counting from the valence-band top, the study from r²SCAN's energies, in the same gap, has (+1/−1) at 0.05 eV.", "At a charge of +1, it has 1 Sn at 1.88 Å. At a charge of −1, it has 4 Sr at 2.34 to 2.51 Å.", "The level (+1/−1) lies so near the valence-band top that the charge +1 may not be stable.", "The remaining notes are on the crystal's structure and ground state.", "Learned potentials relaxed some other structures of this formula and put them higher, and DFT didn't calculate them, so one may still be lower.", "At its size, the gap in r²SCAN is typically 20 to 40% too narrow, by our tests, and can be under half the real one."]}, "run_times": {"this_property": ["Our DFT code, r²SCAN single point, 2 runs (12 atoms): 14 s (24 k-points) and 25 s (90 k-points) on 4 vCPUs (Intel Xeon).", "Our DFT code, HSE06 single point with band energies (12 atoms, 32 k-points, bands at 2 k-points): 91 s on 32 vCPUs (AMD EPYC).", "Our DFT code, r²SCAN single point with band energies (12 atoms, 54 k-points, bands at 4 k-points): 20 s on 4 vCPUs (Intel Xeon).", "Our DFT code, r²SCAN DFPT permittivity and Born charges with their ground state (12 atoms, 24 k-points): 2.7 min on 16 vCPUs (AMD EPYC).", "Our DFT code, r²SCAN DFPT Γ-point phonons with their ground state (12 atoms, 24 k-points): 6.1 min on 16 vCPUs (AMD EPYC).", "pydefect, finite-size charge corrections, 13 runs: 2 to 3 s each on 4 vCPUs (AMD EPYC), summing to 33 s.", "Our DFT code, HSE06 single point of the perfect supercell for the step to the valence-band top (48 atoms, 1 k-point): 23 s on 16 vCPUs (Intel Xeon).", "Our DFT code, HSE06 single point with band edges for the step to the valence-band top (12 atoms, 45 k-points): 24 s on 16 vCPUs (Intel Xeon).", "Its runs, timed or not, include those on the perfect crystal, and the semilocal search for the defect's structures."]}}